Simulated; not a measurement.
{"property": "segregation of a dopant, solute or vacancy to a planar fault", "host": "Rh", "host_structure": "fcc", "fault": "coherent twin boundary on (1 1 1)", "guest": "Te on a site of Rh", "series": ["Guests on sites of Rh at the coherent twin boundary on (1 1 1) in fcc Rh"], "definition": "A segregation energy is that of the cell with the guest at a site, less that with it at the reference, 8.8 Å from the fault's middle. A negative one means that the fault binds the guest.", "method": "r²SCAN, with plane waves and PAW, in a fixed periodic cell of 192 sites, in which the faults lie 18 Å apart and the guest 9.3 Å from its images. The learned potential PET-MAD, which knows no charge, relaxed 15 starts, with the guest or its neighbours pushed off each site. r²SCAN relaxed every atom, from each ideal site, keeping each start's symmetry. The plane waves faded out smoothly about a cutoff of 450 eV, with Gaussian smearing of 0.2 eV, and energies are taken to zero width. It was relaxed on 4×4×1 k-points, and its energy is on 7×7×2. The DFT code's search for lower electronic states ran on each final structure, on the coarser mesh, and included magnetic ones. PBEsol and RPBE repeated the main sites as single points on r²SCAN's structures, at 360 and 360 eV. The structures were scaled by 0.995 for PBEsol and 1.014 for RPBE, which brings the pure host to that functional's own volume. There is no spin–orbit coupling, and no vibration or temperature. Neighbours are listed out to 3.28 Å, or to 1.22 times the nearest one's distance if that is more.", "known_errors": "No segregation energy has been checked directly. The changes that they imply in an intrinsic fault's energy missed their check against four measured alloys of Cu and Ag, with 5 to 10% of solute: all fell, as measured, but the median error was 75% (8 mJ/m²), and the three of Cu fell too far. Wider or longer cells, or denser k-meshes, moved the energies of ten substitutional solutes in nonmagnetic elemental metals by 0.005 eV (5%) on average, and at most by 0.02. Larger cells weren't tried in compounds. A search with three times the starts and no symmetry changed one of 13 cases drawn at random, none of them an interstitial, by over 0.01 eV. That was Ni in TiN, by 0.06, which can leave its site in several directions. A metal's expansion is an estimate, corrected by the finer mesh's stress and a guessed stiffness, and can differ by 0.05 Å from its relaxed structure's.", "segregation_energy_on_the_site_nearest_the_fault's_middle_eV": {"r2SCAN": -0.038, "PBEsol": -0.041, "RPBE": -0.041}, "agreement": "The methods agree on the sign. They span 0.003, or 8% of their mean size.", "lowest_site_near_the_fault": {"height_ang": -2.2, "segregation_energy_eV": {"r2SCAN": -0.05, "PBEsol": -0.05, "RPBE": -0.043}}, "sites": [{"height_ang": 0.0, "segregation_energy_eV": {"r2SCAN": -0.038, "PBEsol": -0.041, "RPBE": -0.041}, "r2SCAN": {"without_the_guest": {"stacking": "hexagonal", "neighbours_ang": "6 Rh at 2.688, 6 Rh at 2.693", "bader_charge_e": -0.01}, "neighbours_ang": "6 Rh at 2.725, 6 Rh at 2.737", "move_off_the_site_ang": 0.0, "bader_charge_e": 0.44, "segregation_on_the_coarser_mesh_eV": -0.044}}, {"height_ang": -2.2, "segregation_energy_eV": {"r2SCAN": -0.05, "PBEsol": -0.05, "RPBE": -0.043}, "r2SCAN": {"without_the_guest": {"stacking": "cubic", "neighbours_ang": "3 Rh at 2.682, 6 Rh at 2.688, 3 Rh at 2.693", "bader_charge_e": 0.01}, "neighbours_ang": "6 Rh at 2.722, 3 Rh at 2.732, 3 Rh at 2.744", "move_off_the_site_ang": 0.01, "bader_charge_e": 0.46, "segregation_on_the_coarser_mesh_eV": -0.08}}, {"height_ang": -4.39, "segregation_energy_eV": {"r2SCAN": 0.018}, "r2SCAN": {"without_the_guest": {"stacking": "cubic", "neighbours_ang": "3 Rh at 2.682, 9 Rh at 2.688", "bader_charge_e": 0.0}, "neighbours_ang": "6 Rh at 2.722, 3 Rh at 2.733, 3 Rh at 2.738", "move_off_the_site_ang": 0.0, "bader_charge_e": 0.45, "segregation_on_the_coarser_mesh_eV": 0.007}}, {"height_ang": -6.58, "segregation_energy_eV": {"r2SCAN": -0.001}, "r2SCAN": {"without_the_guest": {"stacking": "cubic", "neighbours_ang": "12 Rh at 2.688", "bader_charge_e": 0.0}, "neighbours_ang": "6 Rh at 2.722, 3 Rh at 2.737, 3 Rh at 2.743", "move_off_the_site_ang": 0.0, "bader_charge_e": 0.44, "segregation_on_the_coarser_mesh_eV": 0.003}}, {"height_ang": -8.78, "role": "the reference", "stands_at_eV": 0.0, "r2SCAN": {"without_the_guest": {"stacking": "cubic", "neighbours_ang": "12 Rh at 2.688", "bader_charge_e": 0.0}, "neighbours_ang": "6 Rh at 2.722, 6 Rh at 2.739", "move_off_the_site_ang": 0.0, "bader_charge_e": 0.44}}], "change_in_the_fault's_energy_for_each_percent_of_those_sites_mJ_per_m2": {"about": "It's an estimate for dilute guests spread at random, with no segregation. One part sums the energies on the 5 atomic planes of Rh nearest the fault, and is uncertain by about 0.6, from the reference alone. The other is from the fault's own stress, as each per cent changes the lattice by +0.149%, taken as alike along all axes.", "r2SCAN": -3.7, "its_parts": {"from_the_sites": -2.6, "from_the_lattice": -1.1}}, "relaxation_volume_at_the_reference_from_the_cell's_pressure_r2SCAN_ang3": 6.1, "clean_fault_r2SCAN": {"energy_mJ_per_m2": 118, "expansion_along_the_normal_ang": 0.0, "volume_for_each_site_ang3": 13.73}, "perfect_crystal_r2SCAN": {"space_group": "Fm-3m (225)", "unstrained_cell_to_which_the_indices_refer": {"a_ang": 3.801, "b_ang": 3.801, "c_ang": 3.801, "alpha": 90.0, "beta": 90.0, "gamma": 90.0}, "bulk_modulus_at_fixed_shape_and_sites_GPa": 281}, "structures_r2SCAN": {"about": "The atoms are those nearest the guest, in Å from it, with z along the fault's normal.", "cell_ang": [[8.063, -4.655, 0.0], [0.0, 9.311, 0.0], [0.0, 0.0, 35.118]], "at_a_height_of_0.0_ang": ["Te 0.000 0.000 0.000", "Rh 1.355 2.365 0.000", "Rh 2.725 -0.009 0.000", "Rh -1.371 -2.355 0.000", "Rh 1.371 -2.355 0.000", "Rh -2.725 -0.009 0.000", "Rh -1.355 2.365 0.000", "Rh -1.365 0.788 -2.238", "Rh -1.365 0.788 2.238", "Rh 0.000 -1.576 -2.238", "Rh 0.000 -1.576 2.238", "Rh 1.365 0.788 -2.238", "Rh 1.365 0.788 2.238", "Rh -2.692 -1.554 -2.215", "Rh -2.692 -1.554 2.215", "Rh 2.692 -1.554 -2.215", "Rh 2.692 -1.554 2.215", "Rh 0.000 3.108 -2.215", "Rh 0.000 3.108 2.215", "Rh 4.024 2.323 0.000", "Rh 0.000 -4.646 0.000", "Rh -4.024 2.323 0.000", "Rh -1.345 -0.776 -4.405", "Rh -1.345 -0.776 4.405", "Rh 0.000 1.553 -4.405", "Rh 0.000 1.553 4.405", "Rh 1.345 -0.776 -4.405", "Rh 1.345 -0.776 4.405", "Rh -2.694 3.107 -2.215", "Rh -2.694 3.107 2.215"], "at_the_reference": ["Te 0.000 0.000 0.000", "Rh 1.361 2.357 0.000", "Rh 2.722 0.000 0.000", "Rh -1.361 -2.357 0.000", "Rh 1.361 -2.357 0.000", "Rh -2.722 0.000 0.000", "Rh -1.361 2.357 0.000", "Rh 1.365 0.788 -2.241", "Rh -1.365 -0.788 2.241", "Rh 1.365 -0.788 2.241", "Rh 0.000 -1.576 -2.241", "Rh 0.000 1.576 2.241", "Rh -1.365 0.788 -2.241", "Rh 2.689 1.552 2.206", "Rh -2.689 -1.552 -2.206", "Rh 0.000 -3.105 2.206", "Rh 2.689 -1.552 -2.206", "Rh -2.689 1.552 2.206", "Rh 0.000 3.105 -2.206", "Rh 4.032 2.328 0.000", "Rh 0.000 4.655 0.000", "Rh 4.032 -2.328 0.000", "Rh 2.696 -3.107 2.206", "Rh 1.343 -3.888 -2.206", "Rh -1.343 3.888 2.206", "Rh -2.696 3.107 -2.206", "Rh 1.344 0.776 4.413", "Rh -1.344 -0.776 -4.413", "Rh 0.000 -1.552 4.413", "Rh 1.344 -0.776 -4.413"]}, "run_times": ["r²SCAN relaxation of the perfect crystal, in the DFT code (1 atoms): 13 s on 8 vCPUs (AMD EPYC).", "r²SCAN relaxation of a fault, with single points of it and of the perfect crystal, in the DFT code (16 atoms): 461 s on 16 vCPUs (AMD EPYC).", "a search of a guest's sites and forms on the learned potential PET-MAD (192 atoms): 59 s on 16 vCPUs (Intel Xeon).", "r²SCAN runs of the wide cell without a guest, in the DFT code, 2 runs (192 atoms): 298 to 958 s each on 16 vCPUs (AMD EPYC, Intel Xeon).", "r²SCAN relaxation and single point of a guest at one site, in the DFT code, 5 runs (192 atoms): 1,349 to 5,268 s each on 32 vCPUs (AMD EPYC, Intel Xeon).", "PBEsol search for the perfect crystal's volume, in the DFT code (1 atoms): 7 s on 8 vCPUs (AMD EPYC).", "PBEsol single points on r²SCAN's structures, in the DFT code, 3 runs (192 atoms): 728 to 1,828 s each on 16 vCPUs (Intel Xeon).", "RPBE search for the perfect crystal's volume, in the DFT code (1 atoms): 8 s on 8 vCPUs (AMD EPYC).", "RPBE single points on r²SCAN's structures, in the DFT code, 3 runs (192 atoms): 981 to 2,309 s each on 16 vCPUs (AMD EPYC, Intel Xeon)."]}